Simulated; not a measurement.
{"formula": "CaInBr3", "space_group": "Cmcm", "property": "band gap", "method": {"name": "HSE06, without phonons or spin–orbit coupling, but for the values that name the coupling", "program": "dft", "known_error": "In our tests on 31 oxides and halides of Zn, Cd, Ga, In, Ge, Sn or Sb, HSE06's gap was nearly always narrower than the measured one, by 0.55 eV on average."}, "notes": ["Coordinates of k are in the reciprocal axes of the conventional cell."], "values": {"band_gap_eV": 3.75, "gap_type": "indirect", "valence_top_at": "Γ", "conduction_bottom_at": "zone-boundary point k = (0, 1, 0)", "least_direct_gap_eV": 4.03, "least_direct_gap_at": "zone-boundary point k = (0, 1, 0)", "band_gap_with_spin_orbit_eV": 3.71}, "structure": {"cell": {"a": 4.223, "b": 13.864, "c": 10.828}, "sites": [["Ca", "4a", 0, 0, 0], ["In", "4c", 0, 0.2601, 0.25], ["Br", "4c", 0, 0.9328, 0.25], ["Br", "8f", 0, 0.3626, 0.5469]], "relaxed_in": "r²SCAN+rVV10", "starting_structure": "a calculated one from the Materials Project"}, "ground_state": {"method": "r²SCAN+rVV10", "program": "dft", "energy_above_hull_meV_per_atom": 0, "band_gap_eV": 3.28, "magnetic_order": "none"}, "notes_on_the_results": {"notes": ["The gap with spin–orbit coupling is HSE06's, less the 0.04 eV that the coupling takes from the gap in r²SCAN on this structure.", "The remaining notes are on the crystal's structure and ground state.", "An estimate puts this formula's other structure higher. It rests on a stored DFT result in the DFT code's r²SCAN, shifted by a fit to the scale of the DFT code's r²SCAN+rVV10. Only the shift depends on a structure that a learned potential relaxed."]}, "run_times": {"this_property": ["HSE06 single point with band energies (10 atoms, 24 k-points, bands at 4 k-points): 14 s on 16 vCPUs (AMD EPYC).", "r²SCAN single point, 2 runs (10 atoms): 7 s (48 k-points) and 12 s (144 k-points) on 4 vCPUs (AMD EPYC).", "r²SCAN single point with band energies, 2 runs (10 atoms, 48 k-points): 9 s (bands at 8 k-points) and 15 s (bands at 52 k-points) on 4 vCPUs (AMD EPYC).", "r²SCAN+SOC single point with band energies (10 atoms, 48 k-points, with a search for the band edges over many further k-points): 20 s on 16 vCPUs (AMD EPYC).", "Together these used 12 vCPU-minutes.", "Of these, the runs added for a study of the band edges with spin–orbit coupling (methods run: r²SCAN, r²SCAN+SOC) used 8.2 vCPU-minutes.", "A calculation may also rest on runs that weren't added for it."]}}